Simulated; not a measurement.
{"formula": "YAsS3", "space_group": "Ama2", "property": "effective masses", "method": {"name": "r²SCAN+rVV10 without spin–orbit coupling or phonons, as the bare bands' conductivity masses, averaged over each edge's carriers at 300 K", "program": "The DFT code and BoltzTraP2 26.3.1", "known_error": "In our tests against HSE06 with spin–orbit coupling, r²SCAN's mean masses were 8% off for the electrons of 12 semiconductors and 13% off for the holes of nine, which were mostly too light."}, "notes": ["A carrier's mass is the harmonic mean over directions.", "The distance to the next band is the least at one k-point, among the states within 0.1 eV of the edge.", "Coordinates of k are in the reciprocal axes of the conventional cell.", "The remaining notes are on the crystal's structure and ground state.", "The gap in r²SCAN+rVV10 is typically 20 to 30% too narrow, by our tests."], "structure": {"cell": {"a": 10.147, "b": 7.558, "c": 7.006}, "sites": [["Y", "4a", 0, 0, 0], ["As", "4b", 0.25, 0.1793, 0.3726], ["S", "4b", 0.25, 0.3858, 0.6089], ["S", "8c", 0.0794, 0.2913, 0.2028]], "relaxed_in": "r²SCAN+rVV10", "starting_structure": "a calculated one from the Alexandria database"}, "values": {"electron_mass_mₑ": 0.35, "electron_masses_by_direction_mₑ": {"along b": 0.24, "along c": 0.28, "along a": 1.2}, "electron_density_of_states_mass_mₑ": 0.56, "effective_density_of_conduction_states_at_300_K_per_cm3": 1e+19, "conduction_bottom_at": "zone-boundary point k = (0, 1, 0)", "distance_to_the_next_conduction_band_eV": 0.12, "hole_mass_mₑ": 0.62, "hole_masses_by_direction_mₑ": {"along b": 0.48, "along c": 0.56, "along a": 1.0}, "hole_density_of_states_mass_mₑ": 0.61, "effective_density_of_valence_states_at_300_K_per_cm3": 1.2e+19, "valence_top_at": "zone-boundary point k = (0, 1, 0)", "distance_to_the_next_valence_band_eV": 0.52}, "ground_state": {"method": "r²SCAN+rVV10", "program": "dft", "energy_above_hull_meV_per_atom": 82, "magnetic_order": "none"}, "run_times": {"this_property": ["r²SCAN+rVV10 single point with band energies (10 atoms, 48 k-points, bands at 42 k-points): 21 s on 4 vCPUs (AMD EPYC).", "r²SCAN+rVV10 single point with band energies, 5 runs (10 atoms, 48 k-points): from 17 s to 31 s (both of those: bands at 320 k-points) on 16 vCPUs (AMD EPYC), summing to 1.9 min.", "BoltzTraP2, band interpolation and Boltzmann transport (10 atoms, 4 bands, 687 irreducible k-points): 21 s on 4 vCPUs (AMD EPYC).", "Together these used 33 vCPU-minutes."]}}